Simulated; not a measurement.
{"series": "Ta adatoms on faces of Fe", "what_changes": "the face", "about": "These values are gathered from the members' own records, and the series may have further members that aren't given here. A pair of members is compared in the methods that have both. The methods disagree on it if two put it in opposite orders, each by more than any stated margin, and it's otherwise too close to tell if one is within that margin. Signs are counted likewise. A percentage is null where the mean size is within the margin. Agreement between methods doesn't show that they're right.", "quantities": [{"quantity": "barrier for hopping, in the easiest direction, in eV", "methods_and_checks": ["Plane-wave PAW in the DFT code. Sites and paths were searched on a learned potential that was corrected to each member's first method, and were converged in every semilocal one, while any hybrid's values are single points. A barrier for hopping is the highest saddle on the lowest route that was found from the adatom's lowest site to a copy of it, less that site's energy. On flat faces, mostly of metals, r²SCAN+rVV10's barriers have a median error of 26% against 87 measurements, which misses our mark of 20%."], "members": [{"member": "Fe(100)", "RPBE": 0.5, "r²SCAN+rVV10": 0.616}, {"member": "Fe(110)", "RPBE": 0.253, "r²SCAN+rVV10": 0.271}], "agreement": {"margin": 0.02, "r²SCAN+rVV10 against RPBE": {"on_each_member's_sign": {"agree": 2, "disagree": 0}, "on_each_pair's_order": {"agree": 1, "disagree": 0}, "mean_difference": 0.067, "mean_absolute_difference_as_percent_of_the_mean_size": 17.8, "mean_absolute_difference_in_changes_between_members_as_percent_of_their_mean_size": 39.7}}}, {"quantity": "adsorption energy, in eV", "methods_and_checks": ["Plane-wave PAW in the DFT code. Sites and paths were searched on a learned potential that was corrected to each member's first method, and were converged in every semilocal one, while any hybrid's values are single points. An adsorption energy is from the clean slab and the free atom, and is negative where the atom binds. Against 26 measured adsorption energies of metal atoms, nearly all on metals, r²SCAN+rVV10's median error is 26% (0.53 eV; always guessing the measured median gives 15%), and it binds too strongly in 21. That misses our mark of 10%."], "members": [{"member": "Fe(100)", "RPBE": -6.318, "r²SCAN+rVV10": -6.424}, {"member": "Fe(110)", "RPBE": -6.745, "r²SCAN+rVV10": -7.237}], "agreement": {"margin": 0.02, "r²SCAN+rVV10 against RPBE": {"on_each_member's_sign": {"agree": 2, "disagree": 0}, "on_each_pair's_order": {"agree": 1, "disagree": 0}, "mean_difference": -0.299, "mean_absolute_difference_as_percent_of_the_mean_size": 4.6, "mean_absolute_difference_in_changes_between_members_as_percent_of_their_mean_size": 90.4}}}]}